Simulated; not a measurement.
{"fragment": "CH2C(CH2)NCCH2", "formula": "C5H6N", "face": "CoSi₂(110)", "about": "Part of a network of reactions for the thermal atomic layer deposition of CoSi2 on itself. The slab was cut from the crystal at rev-vdW-DF2's lattice (a = 5.349 Å), and is 7.6 Å thick, with its lowest 60% of atoms held and Co and Si outermost. In rev-vdW-DF2 its surface energy is 16% above that of the lowest face that was tried, (111), at chemical potentials midway between those of the film's equilibria with its two neighbouring solids. In rev-vdW-DF2's tests of this slab with Cl, CO and an adatom, a finer k-mesh than the energies' moved an energy of adsorption by up to 0.03 eV (1.8%), a wider cell (where the site was the same) by 0.02 eV (1.3%), and more held layers by 0.03 eV (1.8%), where the percentages are of those energies' mean size.", "method": "Plane-wave PAW DFT. rev-vdW-DF2 made the structures and vibrations, from starts that learned potentials proposed, and r²SCAN+rVV10, optB88-vdW and RPBE are single points on those structures. optB88-vdW is close kin to rev-vdW-DF2, so their agreement shows little, and RPBE has no dispersion, so it binds large fragments too weakly. A star marks what is adsorbed. Each fragment is alone in its cell on a clean face, where a film that grows is crowded and rough. Energies are electronic, with no zero-point energy unless they say so. The slab is Co30Si60, with its lowest 54 atoms held, in a cell of 1.21 nm² by 22.5 Å, with a dipole correction. Its k-mesh is 2×2 shifted for structures and 3×3 shifted for energies, which are extrapolated from a Gaussian smearing of 0.2 eV. Each energy had a search for lower electronic states. rev-vdW-DF2's also tested for a magnet, and the other methods have spin only where it found one. Free molecules and solids were relaxed in rev-vdW-DF2 too, in cells and meshes of their own, and each method has one cutoff for them and the slab. Atoms count as bonded within 1.22 times the sum of their covalent radii plus 0.1 Å, and hollows of different stacking aren't told apart. Wavenumbers are with the slab held still, so by the reduced mass the stretch of a bond to one of its atoms is too low, by up to about half where that atom is much the lighter.", "search": "The learned potential PET-MAD relaxed 112 starts, which were made by docking it at random sites. It then tried 96 changes to the lowest. Another learned potential relaxed 144 more starts. DFT relaxed 3 of the proposed structures.", "known_errors": ["Against 9 binding energies of H, O and small molecules on Ru, Rh and Ir, derived from measurements, the mean absolute error was 0.33 eV (29% of the mean size) in rev-vdW-DF2, 0.49 (43%) in r²SCAN+rVV10, 0.33 (29%) in optB88-vdW and 0.29 (25%) in RPBE. In rev-vdW-DF2, all of them were too strong. RPBE's error is mostly that of NH₃ and two alkanes, which it binds too weakly or not at all. In rev-vdW-DF2, 7 differences between them of over 0.2 eV (0.61 on average) were 25% off, and 100% had the right sign. So rev-vdW-DF2 missed our pass mark (0.2 eV and 25%, with differences under 50% off and 85% right in sign). Trends between faces are barely tested. No measured case had a halogen, a precursor or a large ligand, or was on Mo or a compound.", "A random 75 early fragments were searched again, about three times as hard and from another seed. In rev-vdW-DF2 that found a state over 0.1 eV lower (3% of a mean formation energy) in 6 of them, by at most 0.8 eV. The larger ones among them had had about 50 to 65 starts on PET-MAD, where later ones have 112."], "first_starts_that_became_something_else_on_PET-MAD": {"CH2C(CH2)NCCH* + H*": 3, "[CH2][C]12[CH2][C]1([CH2])[N]2*": 1, "cyclo[C(CH2)CH2N(CCH2)]*": 1}, "formation_energy_eV": {"reaction": "5 CH4(g) + NH3(g) → CH2C(CH2)NCCH2* + 8.5 H2(g)", "rev-vdW-DF2": 4.95, "r²SCAN+rVV10": 5.4, "optB88-vdW": 4.96, "RPBE": 7.12, "range": "2.17 eV, 39% of their mean size (0.45 eV without RPBE)", "signs": "agree"}, "in_rev-vdW-DF2": {"bonded": "C to 1 Co (×3); C to 1 Si (×2); N to 1 Si", "bonds_to_the_slab_Å": {"C1–Co(s)": [2.18], "C4–Si(s)": [1.89], "N5–Si(s)": [1.86], "C6–Co(s)": [2.22], "C7–Co(s)": [2.13], "C10–Si(s)": [1.94]}, "own_bonds_Å": {"C1–C4": 1.41, "C4–N5": 1.36, "N5–C6": 1.43, "C6–C7": 1.4, "C6–C10": 1.5}, "bader_charge_e": -1.97, "bader_charges_e": {"C1": -0.16, "C4": -0.19, "N5": -1.4, "C6": 0.24, "C7": -0.12, "C10": -0.58}, "work_function_eV": {"clean": 5.09, "with_it": 4.48}, "d_band_centre_of_the_bonded_atoms_when_clean_eV": -1.17, "largest_move_of_a_slab_atom_Å": 0.22, "poses_and_their_eV_above_it_on_the_structures_mesh": [["C to 1 Co (×3); C to 1 Si (×2); N to 1 Si", 0.0], ["C to 1 Co; C to 1 Co and 1 Si; N to 1 Si; C to 1 Si (×2)", 0.04], ["C to 1 Co (×2); C to 1 Co and 1 Si; N to 1 Si; C to 1 Si", 0.11]], "structure_Å": "C1 0.00 0.00 2.12; H2 -0.68 -0.81 2.39; H3 0.01 0.82 2.84; C4 1.15 -0.37 1.39; N5 2.39 0.18 1.33; C6 2.87 1.45 1.78; C7 4.20 1.54 2.21; H8 4.73 0.62 2.48; H9 4.53 2.44 2.73; C10 1.96 2.64 1.81; H11 0.92 2.43 2.08; H12 2.35 3.41 2.49; Co(s) -0.91 0.14 0.15; Si(s) 0.85 -1.48 -0.10; Si(s) 3.50 -0.39 -0.06; Co(s) 4.27 1.86 0.11; Si(s) 2.27 3.25 -0.01"}, "run_times": ["a search for a fragment's poses with the learned potential PET-MAD (102 atoms): 1,185 s on 16 vCPUs (Intel Xeon).", "relaxations with a learned potential, and not DFT (102 atoms): 25 s on one shared H100.", "rev-vdW-DF2 relaxation of a slab, 4 runs (90 to 102 atoms): 25 to 289 s each on 16 vCPUs (AMD EPYC, Intel Xeon).", "rev-vdW-DF2 single point on a slab, with a search for lower electronic states, 4 runs (90 to 102 atoms): 28 to 358 s each on 16 vCPUs (AMD EPYC, Intel Xeon).", "r²SCAN+rVV10 single point on a slab, with a search for lower electronic states, 2 runs (90 to 102 atoms): 234 to 471 s each on 16 vCPUs (Intel Xeon).", "optB88-vdW single point on a slab, with a search for lower electronic states, 2 runs (90 to 102 atoms): 44 to 46 s each on 16 vCPUs (AMD EPYC, Intel Xeon).", "RPBE single point on a slab, with a search for lower electronic states, 2 runs (90 to 102 atoms): 42 to 50 s each on 16 vCPUs (Intel Xeon).", "rev-vdW-DF2 force constants of an adsorbate by finite differences in the DFT code, 2 runs (102 atoms): 485 to 634 s each on 16 vCPUs (AMD EPYC)."]}